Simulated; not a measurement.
{"formula": "Th2Se5", "space_group": "Pbcn", "property": "relaxed structure and ground state", "method": {"name": "PBE0", "program": "dft", "in_general": "The crystal is relaxed with density functional theory in a plane-wave PAW code, using PBE0, a hybrid functional with a quarter of exact exchange, with spin. DFT starts from a learned potential's guess (PET-MAD or PET-OMat) where that lies near the starting structure, and from the starting structure too where the guess goes far. A few collinear magnetic orders are tried wherever a moment survives, and the relaxation keeps the starting symmetry unless such an order lowers it. All this is at 0 K, for perfectly ordered crystals, without zero-point energy, spin–orbit coupling, a Hubbard U or long-range dispersion forces. Here r²SCAN relaxes each crystal first and searches its magnetic orders. PBE0 then relaxes it again on a coarser k-mesh, and its energy is corrected to the usual mesh by the change that r²SCAN shows between the two. In HSE06, where we tested it, that leaves an error of about 2 meV per atom in an insulator, and up to 20 in a metal. Where both functionals give a crystal no moments and a gap of over 0.15 eV, and r²SCAN shows that the coarser mesh displaces its structure, that is corrected in the same way.", "caveats": ["Here k is in the reciprocal axes of the conventional cell. PBE0 is meant for wide gaps. In our tests, those that it put under 5 eV were 0.5 eV too wide on average, though ZnO's and AgCl's were a little too narrow."]}, "notes": ["Thorium has no stable isotope, so this crystal is radioactive."], "values": {"volume_Å3_per_atom": 24.42, "density_g_per_cm3": 8.34, "formation_energy_eV_per_atom": -1.766, "band_gap_eV": 2.09, "least_direct_gap_eV": 2.15, "magnetic_order": "none"}, "structure": {"cell": {"a": 7.993, "b": 10.67, "c": 8.018}, "sites": [["Th", "8d", 0.2634, 0.1469, -0.0149], ["Se", "4c", 0, 0.7497, 0.25], ["Se", "8d", 0.1083, 0.102, 0.3583], ["Se", "8d", 0.1334, 0.3916, 0.1153]], "relaxed_in": "PBE0", "starting_structure": "a measured one from the Crystallography Open Database", "before_relaxation": {"space_group": "Pbcn", "cell": {"a": 7.922, "b": 10.715, "c": 7.938}, "sites": [["Th", "8d", 0.245, 0.147, 0.007], ["Se", "4c", 0, 0.755, 0.25], ["Se", "8d", 0.1, 0.112, 0.372], ["Se", "8d", 0.14, 0.4, 0.129]]}}, "measured": ["Measured at an unlisted temperature: a = 7.922 Å, b = 10.715 Å and c = 7.938 Å (Zeitschrift für Kristallographie 214, 341, 1999; COD 8103517). The relaxed volume is 1.5% larger. In the measured cell, the relaxed fractional coordinates put every atom within 0.23 Å of its measured place."], "notes_on_the_results": {"notes": ["Relaxed Th₂Se₅: space group Pbcn, 28 atoms in the primitive cell, 24.42 Å³ per atom, 8.34 g/cm³", "Neighbours: Th has 10 Se at 3.00 to 3.27 Å. Se1 has 4 Th (2 at 3.03 and 2 at 3.05 Å). Se2 has 2 Se at 2.45 and 2.92 Å and 4 Th at 3.04 to 3.27 Å. Se3 has 2 Se at 2.92 and 3.04 Å and 4 Th at 3.00 to 3.10 Å.", "DFT ends in this structure both from the starting structure and from a learned potential's guess. Those two relaxations were in r²SCAN, from whose result PBE0 went on.", "Formation energy: −1.766 eV per atom, from fcc Th (space group Fm-3m) and trigonal Se (space group P3_121).", "Magnetism: no moments.", "r²SCAN had relaxed the crystal to 24.72 Å³ per atom.", "Band gap (PBE0): 2.09 eV, indirect, from a point near k = (0.43, 0.49, 0.08) to a point near k = (0.25, 0, 0.25). The least direct gap is 2.15 eV, at a point near k = (0.25, 0, 0.25). On this structure r²SCAN's gap is 1.18 eV, and its least direct gap is 1.22 eV. Here k is in the reciprocal axes of the conventional cell. PBE0 is meant for wide gaps. In our tests, those that it put under 5 eV were 0.5 eV too wide on average, though ZnO's and AgCl's were a little too narrow."]}, "run_times": {"this_calculation": ["The learned potential PET-MAD, first guess at the structure, which DFT may not use (28 atoms): 11 s on 4 vCPUs (Intel Xeon).", "r²SCAN single point, 5 runs (28 atoms): from 16 s (64 k-points) to 61 s (3×3×3 k-mesh, spin-polarised) on 16 vCPUs, summing to 2.5 min.", "r²SCAN single point, 2 runs (28 atoms, 8 k-points): 14 to 23 s each on 4 vCPUs.", "r²SCAN relaxation, 3 runs (28 atoms): from 25 s (3×3×3 k-mesh, 7 steps) to 52 s (64 k-points, 6 steps) on 16 vCPUs (AMD EPYC), summing to 1.9 min.", "r²SCAN relaxation, 2 runs (28 atoms, 8 k-points): 28 s (6 steps) and 78 s (5 steps) on 4 vCPUs.", "PBE0 relaxation (28 atoms, 8 k-points, 6 steps): 4.6 min on 16 vCPUs (Intel Xeon).", "PBE0 single point (28 atoms, 8 k-points): 68 s on 16 vCPUs (Intel Xeon).", "r²SCAN single point with band energies, 6 runs (28 atoms, 3×3×3 k-mesh): from 19 s (bands at 35 k-points) to 49 s (bands at 64 k-points) on 16 vCPUs, summing to 3.0 min.", "PBE0 single point with band energies (28 atoms, 24 k-points, bands at 5 k-points): 1.9 min on 32 vCPUs (Intel Xeon).", "Together these used 4.7 vCPU-hours."]}}